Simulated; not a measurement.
{"material": "Co(0001) on PbWO₄(101) (scheelite structure)", "family": "metal films on oxides and halides", "design": {"metal": "Co(0001)", "substrate": "PbWO4(101)"}, "interface": "Co(0001) on PbWO₄(101) (scheelite structure)", "metal_structure": "hcp", "model": "A clean film on a clean face, at 0 K. It is strained to a common cell with at least six of its atoms to a layer, and never to a smaller one or a multiple of that, even where the two lattices match, so it usually meets the face at many different sites. The work of adhesion is the work to part them, or twice the metal's surface energy if that is less. The contact angle follows from it by the Young–Dupré equation.", "method": "r²SCAN+rVV10 with PAW at 450 eV, in the DFT code. The learned potential PET-MAD searched for the face's reconstruction and the film's placing, and DFT relaxed the lowest that it found, with the ceramic's lower half held and the film's outer layers rigid. There is no dipole correction. Each material's crystal and surface energy, and an insulator's band edges, were calculated once beforehand, and aren't among this design's timed runs.", "check_against_measurements": {"summary": "The work of adhesion was compared with published wetting, mostly read at second hand (Harding 1970, Ogino 1973, Li 1992, Gladkikh 2015, and others). Nearly all is of liquid drops, whose works were divided by 0.78, the median ratio of the liquids' measured tensions to the calculated surface energies. On 46 pairs, changes were 0.73 J/m² off, against 0.84 for predicting none, but changes of substrate alone were no better than predicting none, and Fe, Co and Ni on silica came out about 1 J/m² too low. So the least change is supported only for a change of metal. A single contact angle, fitted to all pairs, does better, at 0.60. Pairs that reacted in the laboratory were left out, though some are allowed here, such as Ti on MgO. The angle was not scored, and the height and the barrier are unchecked. Three pairs that were found later, on Y₂O₃ and BaTiO₃, were missed by 0.4 to 0.6 J/m², and leave those figures nearly as they are. Only 16 of the listed crystals were compared, so the rest are unchecked, as are films of Sb, Bi and compounds.", "properties": {"work of adhesion": {"bar": "missed, with an error in a change of 0.73 J/m² where at most 0.45 was allowed, and 73% of signs right where 80% were needed", "least_change_taken_as_resolved": "0.8 J/m²"}}, "failed": {"a work of adhesion's change between two substrates": "an error in a change of 0.68 J/m², against a bar of 0.45 and 0.60 for predicting no change"}}, "warnings": ["The pair was screened for reactions by a potential with no spin, which can miss this metal's.", "There is no Hubbard U, and no spin unless the metal is a magnet, so electrons that pass to the oxide's cations are poorly described.", "There is no spin–orbit coupling, which weakens the bonds of metallic bismuth, and lowers the conduction edge of a compound of lead or bismuth."], "work_of_adhesion_J_per_m2": 0.68, "work_to_part_J_per_m2": 0.68, "work_to_part_before_sides_relax_J_per_m2": 0.94, "work_to_part_by_PET_MAD_J_per_m2": 0.66, "given_back_as_sides_relax_J_per_m2": {"film": 0.11, "ceramic": 0.15}, "contact_angle_degrees": 137, "metal_surface_energy_J_per_m2": 2.55, "ceramic_surface_energy_mean_of_both_faces_J_per_m2": 0.5, "first_layer_above_highest_ceramic_atom_angstrom": 2.13, "first_layer_to_nearest_ceramic_atom": {"Co–Pb": {"least_angstrom": 2.63, "mean_angstrom": 3.45, "film_atoms": 21, "film_atoms_near_the_least": 4, "near_means_within_angstrom": 0.35}, "Co–O": {"least_angstrom": 2.0, "mean_angstrom": 3.02, "film_atoms": 21, "film_atoms_near_the_least": 4, "near_means_within_angstrom": 0.35}, "Co–W": {"least_angstrom": 3.3, "mean_angstrom": 4.23, "film_atoms": 21, "film_atoms_near_the_least": 4, "near_means_within_angstrom": 0.35}}, "in_the_top_angstrom_of_a_cell_of_the_bare_face": "3 O and 1 Pb", "area_angstrom2": 107.3, "film_principal_strains": [0.0138, -0.0419], "angle_as_laid_between_film_shortest_in_plane_bond_and_face_shortest_repeat_degrees": 7.2, "k_mesh": [4, 2, 1], "electron_barrier_with_HSE06_edges_eV": 1.92, "ceramic_HSE06_gap_on_its_mesh_eV": 4.36, "barrier_range_over_the_middle_atoms_eV": 0.39, "barrier_definition": "The bulk's HSE06 conduction edge, lined up on the electrostatic potential at the slab's middle atoms, less the slab's r²SCAN+rVV10 Fermi level. The range is the span of those atoms' line-ups. That span is between single sites of a thin, relaxed slab, and isn't the mean's error. In 173 test designs the innermost atoms alone moved the mean by at most about 0.25 eV.", "bulk_HSE06_and_r2SCAN_edges_seconds_on_16_CPUs": 376, "crystals": ["PbWO₄ is indexed in I41/a, with a = 5.452 Å, c = 11.933 Å, as DFT relaxed it. It started from the Crystallography Open Database's entry 9009813, which PET-MAD relaxed first."], "structure_relaxed_by_PET_MAD": {"cell_angstrom": [[-5.011, 5.035, 0.0], [-11.289, -10.07, 0.0], [0.0, 0.0, 27.835]], "elements": ["Pb", "Pb", "Pb", "O", "O", "O", "O", "O", "O", "O", "O", "O", "W", "W", "W", "O", "O", "O", "O", "O", "O", "W", "W", "W", "O", "O", "O", "O", "O", "O", "O", "O", "O", "Pb", "Pb", "Pb", "Pb", "Pb", "Pb", "O", "O", "O", "O", "O", "O", "O", "O", "O", "W", "W", "W", "O", "O", "O", "O", "O", "O", "W", "W", "W", "O", "O", "O", "O", "O", "O", "O", "O", "O", "Pb", "Pb", "Pb", "Co", "Co", "Co", "Co", "Co", "Co", "Co", "Co", "Co", "Co", "Co", "Co", "Co", "Co", "Co", "Co", "Co", "Co", "Co", "Co", "Co", "Co", "Co", "Co", "Co", "Co", "Co", "Co", "Co", "Co", "Co", "Co", "Co", "Co", "Co", "Co", "Co", "Co", "Co", "Co", "Co", "Co", "Co", "Co", "Co", "Co", "Co", "Co", "Co", "Co", "Co", "Co", "Co", "Co", "Co", "Co", "Co", "Co", "Co", "Co", "Co", "Co", "Co", "Co", "Co", "Co", "Co", "Co", "Co", "Co", "Co", "Co", "Co", "Co", "Co", "Co", "Co", "Co", "Co", "Co", "Co", "Co", "Co", "Co"], "positions_angstrom": [[-8.578, -5.43, 5.634], [-15.682, -5.43, 5.634], [-6.486, -0.395, 5.634], [-8.982, -1.136, 5.5], [-11.074, -6.171, 5.5], [-1.878, -1.136, 5.5], [-11.712, -1.904, 6.036], [-13.804, -6.939, 6.036], [-4.608, -1.904, 6.036], [-13.634, -4.142, 6.412], [-4.438, 0.892, 6.412], [-6.531, -4.142, 6.412], [-10.054, -1.877, 6.676], [-12.147, -6.912, 6.676], [-2.95, -1.877, 6.676], [-9.478, -3.591, 6.914], [-11.57, -8.626, 6.914], [-7.385, 1.444, 6.914], [-9.138, -6.584, 7.589], [-4.953, 3.486, 7.589], [-7.046, -1.549, 7.589], [-13.568, -3.242, 7.921], [-4.372, 1.792, 7.921], [-6.465, -3.242, 7.921], [-9.942, -0.999, 8.24], [-12.035, -6.034, 8.24], [-2.839, -0.999, 8.24], [-11.941, -3.136, 8.644], [-2.745, 1.899, 8.644], [-4.838, -3.136, 8.644], [-14.589, -4.162, 9.067], [-5.393, 0.873, 9.067], [-7.486, -4.162, 9.067], [-10.022, -4.692, 9.182], [-0.826, 0.343, 9.182], [-7.93, 0.343, 9.182], [-11.402, -1.144, 10.44], [-13.532, -6.162, 10.391], [-4.286, -1.117, 10.343], [-8.928, -6.739, 10.606], [-4.76, 3.302, 10.53], [-6.831, -1.677, 10.524], [-9.492, -2.839, 11.022], [-11.589, -7.756, 10.891], [-7.402, 2.224, 10.796], [-11.483, -4.942, 11.743], [-2.323, 0.14, 11.412], [-9.38, 0.011, 11.51], [-9.995, -7.655, 11.706], [-5.811, 2.363, 11.626], [-7.829, -2.642, 11.65], [-14.333, -4.268, 12.014], [-4.991, 0.8, 12.003], [-7.146, -4.267, 11.963], [-12.107, -2.42, 12.897], [-2.804, 2.721, 12.657], [-4.712, -2.374, 12.647], [-11.687, -4.111, 13.284], [-2.231, 1.048, 12.944], [-9.088, 1.016, 12.952], [-7.807, -1.806, 13.217], [-9.973, -6.77, 13.246], [-5.892, 3.369, 13.085], [-10.199, -4.056, 14.308], [-11.836, -8.87, 13.45], [-7.354, 1.129, 13.285], [-12.86, -4.939, 14.388], [-3.104, 0.315, 14.346], [-4.822, -4.656, 14.457], [-8.064, -5.561, 14.107], [-15.29, -5.614, 13.966], [-5.801, -0.594, 13.987], [-12.029, 6.39, 16.472], [-8.673, 3.008, 16.477], [-9.369, 0.609, 16.29], [-10.37, 4.694, 16.53], [-11.021, 2.319, 16.501], [-11.695, -0.116, 16.527], [-12.325, -2.481, 16.49], [-12.678, 3.961, 16.498], [-13.294, 1.615, 16.51], [-14.017, -0.867, 16.575], [-14.657, -3.204, 16.49], [-15.32, -5.627, 16.529], [-14.999, 3.267, 16.481], [-15.563, 0.921, 16.26], [-16.312, -1.581, 16.484], [-16.968, -3.916, 16.461], [-17.632, -6.354, 16.481], [-17.952, 0.159, 16.299], [-18.653, -2.277, 16.487], [-19.307, -4.653, 16.245], [-21.008, -2.977, 16.49], [-7.306, 2.714, 18.384], [-8.956, 4.404, 18.358], [-9.617, 1.986, 18.352], [-10.655, 6.069, 18.39], [-11.305, 3.665, 18.398], [-11.956, 1.279, 18.401], [-12.607, -1.131, 18.405], [-12.994, 5.356, 18.348], [-13.639, 2.954, 18.402], [-14.3, 0.565, 18.379], [-14.969, -1.866, 18.416], [-15.617, -4.247, 18.386], [-10.278, -0.397, 18.371], [-15.951, 2.211, 18.347], [-16.602, -0.133, 18.307], [-17.281, -2.565, 18.383], [-17.95, -4.956, 18.34], [-13.272, -3.546, 18.357], [-18.912, -0.865, 18.358], [-19.599, -3.299, 18.349], [-16.264, -6.646, 18.394], [-12.003, 6.378, 20.332], [-8.663, 3.021, 20.332], [-9.321, 0.624, 20.332], [-10.333, 4.7, 20.332], [-10.991, 2.302, 20.332], [-11.649, -0.096, 20.332], [-12.307, -2.493, 20.332], [-12.662, 3.98, 20.332], [-13.32, 1.583, 20.332], [-13.978, -0.815, 20.332], [-14.636, -3.212, 20.332], [-15.294, -5.61, 20.332], [-14.99, 3.261, 20.332], [-15.648, 0.864, 20.332], [-16.306, -1.534, 20.332], [-16.964, -3.932, 20.332], [-17.623, -6.329, 20.332], [-17.977, 0.144, 20.332], [-18.635, -2.253, 20.332], [-19.293, -4.651, 20.332], [-20.963, -2.973, 20.332], [-7.33, 2.702, 22.335], [-9.0, 4.38, 22.335], [-9.658, 1.982, 22.335], [-10.67, 6.058, 22.335], [-11.328, 3.661, 22.335], [-11.987, 1.263, 22.335], [-12.645, -1.134, 22.335], [-12.999, 5.339, 22.335], [-13.657, 2.941, 22.335], [-14.315, 0.544, 22.335], [-14.973, -1.854, 22.335], [-15.632, -4.251, 22.335], [-10.316, -0.415, 22.335], [-15.986, 2.222, 22.335], [-16.644, -0.175, 22.335], [-17.302, -2.573, 22.335], [-17.96, -4.97, 22.335], [-13.303, -3.532, 22.335], [-18.972, -0.895, 22.335], [-19.63, -3.292, 22.335], [-16.29, -6.649, 22.335]]}, "structure_relaxed_by_DFT": {"cell_angstrom": [[-5.011, 5.035, 0.0], [-11.289, -10.07, 0.0], [0.0, 0.0, 27.835]], "elements": ["Pb", "Pb", "Pb", "O", "O", "O", "O", "O", "O", "O", "O", "O", "W", "W", "W", "O", "O", "O", "O", "O", "O", "W", "W", "W", "O", "O", "O", "O", "O", "O", "O", "O", "O", "Pb", "Pb", "Pb", "Pb", "Pb", "Pb", "O", "O", "O", "O", "O", "O", "O", "O", "O", "W", "W", "W", "O", "O", "O", "O", "O", "O", "W", "W", "W", "O", "O", "O", "O", "O", "O", "O", "O", "O", "Pb", "Pb", "Pb", "Co", "Co", "Co", "Co", "Co", "Co", "Co", "Co", "Co", "Co", "Co", "Co", "Co", "Co", "Co", "Co", "Co", "Co", "Co", "Co", "Co", "Co", "Co", "Co", "Co", "Co", "Co", "Co", "Co", "Co", "Co", "Co", "Co", "Co", "Co", "Co", "Co", "Co", "Co", "Co", "Co", "Co", "Co", "Co", "Co", "Co", "Co", "Co", "Co", "Co", "Co", "Co", "Co", "Co", "Co", "Co", "Co", "Co", "Co", "Co", "Co", "Co", "Co", "Co", "Co", "Co", "Co", "Co", "Co", "Co", "Co", "Co", "Co", "Co", "Co", "Co", "Co", "Co", "Co", "Co", "Co", "Co", "Co", "Co"], "positions_angstrom": [[-8.578, -5.43, 5.634], [-15.682, -5.43, 5.634], [-6.486, -0.395, 5.634], [-8.982, -1.136, 5.5], [-11.074, -6.171, 5.5], [-1.878, -1.136, 5.5], [-11.712, -1.904, 6.036], [-13.804, -6.939, 6.036], [-4.608, -1.904, 6.036], [-13.634, -4.142, 6.412], [-4.438, 0.892, 6.412], [-6.531, -4.142, 6.412], [-10.054, -1.877, 6.676], [-12.147, -6.912, 6.676], [-2.95, -1.877, 6.676], [-9.478, -3.591, 6.914], [-11.57, -8.626, 6.914], [-7.385, 1.444, 6.914], [-9.138, -6.584, 7.589], [-4.953, 3.486, 7.589], [-7.046, -1.549, 7.589], [-13.568, -3.242, 7.921], [-4.372, 1.792, 7.921], [-6.465, -3.242, 7.921], [-9.942, -0.999, 8.24], [-12.035, -6.034, 8.24], [-2.839, -0.999, 8.24], [-11.941, -3.136, 8.644], [-2.745, 1.899, 8.644], [-4.838, -3.136, 8.644], [-14.589, -4.162, 9.067], [-5.393, 0.873, 9.067], [-7.486, -4.162, 9.067], [-10.022, -4.692, 9.182], [-0.826, 0.343, 9.182], [-7.93, 0.343, 9.182], [-11.403, -1.162, 10.43], [-13.534, -6.171, 10.368], [-4.296, -1.134, 10.338], [-8.978, -6.733, 10.54], [-4.794, 3.32, 10.494], [-6.867, -1.683, 10.48], [-9.516, -2.851, 11.031], [-11.639, -7.789, 10.85], [-7.434, 2.236, 10.783], [-11.502, -4.953, 11.51], [-2.312, 0.104, 11.308], [-9.394, 0.012, 11.394], [-10.034, -7.659, 11.641], [-5.836, 2.381, 11.597], [-7.845, -2.631, 11.636], [-14.361, -4.264, 11.946], [-5.045, 0.796, 11.939], [-7.147, -4.255, 11.955], [-12.114, -2.424, 12.76], [-2.808, 2.682, 12.593], [-4.778, -2.398, 12.6], [-11.628, -4.116, 13.077], [-2.209, 1.011, 12.849], [-9.164, 0.982, 12.884], [-7.819, -1.765, 13.183], [-10.033, -6.76, 13.171], [-5.883, 3.354, 13.076], [-10.105, -4.043, 14.027], [-11.824, -8.909, 13.411], [-7.438, 1.109, 13.279], [-12.767, -4.946, 14.188], [-3.146, 0.239, 14.167], [-4.991, -4.75, 14.302], [-8.121, -5.551, 13.962], [-15.212, -5.593, 13.895], [-5.785, -0.538, 13.904], [-12.004, 6.375, 16.453], [-8.659, 3.006, 16.484], [-9.33, 0.61, 16.206], [-10.34, 4.692, 16.529], [-10.977, 2.307, 16.511], [-11.639, -0.121, 16.496], [-12.262, -2.52, 16.496], [-12.66, 3.979, 16.501], [-13.265, 1.588, 16.514], [-13.956, -0.871, 16.552], [-14.601, -3.232, 16.495], [-15.282, -5.634, 16.524], [-14.956, 3.246, 16.477], [-15.516, 0.879, 16.175], [-16.263, -1.556, 16.458], [-16.938, -3.94, 16.439], [-17.617, -6.342, 16.476], [-17.93, 0.14, 16.229], [-18.61, -2.267, 16.487], [-19.296, -4.666, 16.157], [-20.951, -2.983, 16.498], [-7.25, 2.715, 18.42], [-8.893, 4.418, 18.378], [-9.567, 1.974, 18.391], [-10.6, 6.073, 18.436], [-11.24, 3.666, 18.455], [-11.902, 1.261, 18.441], [-12.538, -1.128, 18.457], [-12.922, 5.357, 18.386], [-13.571, 2.95, 18.439], [-14.246, 0.555, 18.4], [-14.897, -1.853, 18.455], [-15.565, -4.244, 18.426], [-10.203, -0.389, 18.363], [-15.89, 2.214, 18.385], [-16.548, -0.133, 18.288], [-17.217, -2.558, 18.412], [-17.894, -4.95, 18.358], [-13.225, -3.547, 18.388], [-18.857, -0.86, 18.387], [-19.547, -3.299, 18.381], [-16.208, -6.64, 18.45], [-11.991, 6.367, 20.475], [-8.65, 3.011, 20.475], [-9.309, 0.613, 20.475], [-10.321, 4.689, 20.475], [-10.979, 2.291, 20.475], [-11.637, -0.106, 20.475], [-12.295, -2.504, 20.475], [-12.649, 3.97, 20.475], [-13.308, 1.572, 20.475], [-13.966, -0.825, 20.475], [-14.624, -3.223, 20.475], [-15.282, -5.62, 20.475], [-14.978, 3.25, 20.475], [-15.636, 0.853, 20.475], [-16.294, -1.545, 20.475], [-16.952, -3.942, 20.475], [-17.61, -6.34, 20.475], [-17.964, 0.134, 20.475], [-18.623, -2.264, 20.475], [-19.281, -4.662, 20.475], [-20.951, -2.983, 20.475], [-7.317, 2.691, 22.479], [-8.988, 4.369, 22.479], [-9.646, 1.972, 22.479], [-10.658, 6.048, 22.479], [-11.316, 3.65, 22.479], [-11.974, 1.252, 22.479], [-12.633, -1.145, 22.479], [-12.987, 5.328, 22.479], [-13.645, 2.931, 22.479], [-14.303, 0.533, 22.479], [-14.961, -1.864, 22.479], [-15.619, -4.262, 22.479], [-10.304, -0.426, 22.479], [-15.973, 2.212, 22.479], [-16.632, -0.186, 22.479], [-17.29, -2.584, 22.479], [-17.948, -4.981, 22.479], [-13.291, -3.543, 22.479], [-18.96, -0.905, 22.479], [-19.618, -3.303, 22.479], [-16.278, -6.659, 22.479]]}, "notes_on_the_results": {"warnings": ["The ceramic's top, from which the height is taken, is at its highest O, and 0.23 Å above the bare face's. Of the atoms in its outer 1 Å, 3 of 9 O have risen by 0.12 to 0.51 Å, 1 of 1 W has risen by 0.19 Å and 2 of 9 O have sunk by 0.11 to 0.24 Å. The rest have kept their heights within 0.1 Å."]}, "run_times": ["search of a film's placings with PET-MAD (156 atoms): 281 s on 16 vCPUs (AMD EPYC).", "r²SCAN+rVV10 relaxation of a slab (156 atoms): 980 s on 60 vCPUs (AMD EPYC).", "r²SCAN+rVV10 relaxation of a slab, 4 runs (72 to 84 atoms): 80 to 2,675 s each on 16 vCPUs (AMD EPYC, Intel Xeon).", "r²SCAN+rVV10 levels of a slab (156 atoms): 180 s on 60 vCPUs (AMD EPYC)."]}